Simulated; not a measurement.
{"formula": "CaAg2O4", "space_group": "I4_1/a", "property": "point defect", "of": {"defect": "Cl on O's site"}, "method": {"name": "HSE06 supercell at one k-point, with the atoms held where r²SCAN left them after a search in PBEsol, and corrected for its size", "program": "VASP 6.6.1, with our DFT code for the band gap and the permittivities, and pydefect 0.10.1 for the correction"}, "notes": ["Charges from +1 to −1 were calculated, in a supercell of 70 atoms whose images lie 10.1 Å apart. There, at one mean-value k-point, away from Γ, VASP relaxed eleven defect structures with PBEsol, and then, with r²SCAN, the best at each charge that the defect held. A relaxation stops, often at its first step in the second functional, once it is predicted to gain under 4 meV more in the first or 8 meV in the second, and that gain is counted. One that runs out of steps may have up to 50 meV left. The size correction (after Kumagai and Oba) uses a static permittivity of 10.5 to 13.5 by axis.", "Only the nearest neighbours are listed, so longer bonds may be left out.", "The remaining notes are on the crystal's structure and ground state.", "In our tests on oxides and fluorides of Cu or Ag that is beyond divalent, the gap in r²SCAN was typically 45 to 65% narrower than HSE06's, which may itself be too wide."], "caution": "Some of these results are doubtful; see the notes after them.", "structure": {"origin_choice": 2, "cell": {"a": 5.939, "c": 10.056}, "sites": [["Ag", "8c", 0, 0, 0], ["Ca", "4b", 0, 0.25, 0.625], ["O", "16f", 0.1488, 0.0456, 0.8233]], "relaxed_in": "r²SCAN", "starting_structure": "a calculated one from the Materials Project"}, "values": {"host_band_gap_eV": 2.48, "stable_charges": [1, 0], "further_charges_may_be_stable": true, "transition_levels": [{"charges": "+1/0", "above_valence_band_eV": 1.93, "below_conduction_band_eV": 0.55}]}, "ground_state": {"method": "r²SCAN", "program": "our DFT code", "energy_above_hull_meV_per_atom": 0, "magnetic_order": "none"}, "notes_on_the_results": {"notes": ["VASP then ran HSE06 on three of the defect's structures and on the perfect cell, with the atoms held. Those are the states that were stable in r²SCAN or might become so, and the hybrid hasn't tested any other charge. The valence-band top is the perfect cell's highest level, moved by r²SCAN's step from its k-point to the true top, and the gap of 2.5 eV is HSE06's by our DFT code.", "As the Fermi level rises through the gap, the defect's charge goes from +1 to 0. (+1/0) lies 1.93 eV above the valence-band top and 0.55 eV below the conduction-band bottom. No negative state was found to be stable in the gap (but no starting structure put a second electron into the first one's distortion).", "Counting from the valence-band top, the study from r²SCAN's energies, in the same gap, has (+1/0) at 1.89 eV. That study's energy at a charge of 0 isn't plain r²SCAN's, whose self-interaction tends to spread a carrier. The trapped electron's energy is taken from its orbital, as calculated in the same structure without that carrier. Not all of that study's levels are settled.", "At a charge of +1, it has 2 Ag at 2.27 Å, 2 Ca at 2.67 to 2.72 Å and 1 O at 2.74 Å, where O had 2 Ag at 2.00 Å, 2 Ca at 2.47 to 2.50 Å and 1 O at 2.68 Å. At a charge of 0, with one unpaired electron and 60% of the atoms' spin on one Ag and one O, it has 2 Ag at 2.25 to 2.37 Å and 2 Ca at 2.65 Å, where O had 2 Ag at 2.00 Å and 2 Ca at 2.47 to 2.50 Å.", "With self-interaction taken out, the study in r²SCAN traps an electron 0.59 eV from the conduction-band bottom, at a charge of 0. Methods can differ by half an eV or more on such a carrier, even on one structure.", "At a charge of −1 the extra electrons spread widely from each of the search's usual starting structures that settled in PBEsol, whose conduction band lies too low. So four distorted starting structures were relaxed again at a k-point where that band lies 0.23 eV higher. None gave a settled structure with those electrons localised in the gap. A DX centre isn't ruled out.", "HSE06 often makes so wide a gap too narrow, by a few tenths of an eV or, in the widest, by over 2 eV, so levels may lie further from one edge or both than is given, and one just inside the true gap may be missed.", "The remaining notes are on the crystal's structure and ground state.", "Learned potentials relaxed some other structures of this formula and put them higher, and DFT didn't calculate them, so one may still be lower."], "on_the_method": {"known_error": "Twenty donors' levels were 0.13 eV from measured ones on average, but the eight deeper than 0.1 eV were 0.3 off and the worst 1.2."}}, "run_times": {"this_property": ["Our DFT code, r²SCAN single point (14 atoms, 4×4×4 k-mesh): 6 s on 4 vCPUs (Intel Xeon Platinum 8488C).", "Our DFT code, HSE06 single point with band energies (14 atoms, 5×5×5 k-mesh, bands at 2 k-points): 89 s on 16 vCPUs (Intel Xeon).", "Our DFT code, r²SCAN single point with band energies (14 atoms, 5×5×5 k-mesh, bands at 4 k-points): 15 s on 4 vCPUs (Intel Xeon).", "Our DFT code, r²SCAN DFPT Γ-point phonons, permittivity and Born charges with their ground state (14 atoms, 128 k-points, further k-points of its own for the field's response): 41 s on 16 vCPUs (AMD EPYC).", "pydefect, finite-size charge corrections, 15 runs: 2 to 3 s each on 4 vCPUs, summing to 41 s.", "Its runs, timed or not, include those on the perfect crystal, and the semilocal search for the defect's structures."]}}